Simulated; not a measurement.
{"formula": "PCl5", "space_group": "C2/m", "property": "spin–orbit splittings at the band edges", "method": {"name": "r²SCAN with spin–orbit coupling", "program": "dft", "known_error": "In our tests on 11 semiconductors with no atom heavier than tellurium, r²SCAN's split-off energies were typically 5% under the measured ones (in Carrier and Wei, arXiv:cond-mat/0403409), while its gaps are usually too narrow, and its spin splittings have had only one test against measurement (Sakano et al., arXiv:1205.3005)."}, "notes": ["The bands, and so the gap, were made self-consistent with spin–orbit coupling, with no atom moved.", "The crystal has an inversion, which with time reversal keeps every level twofold, so no band's spins are split.", "Coordinates of k are in the reciprocal axes of the conventional cell.", "The remaining notes are on the crystal's structure and ground state.", "In a crystal of molecules, the gap in r²SCAN+rVV10 was typically 35 to 45% narrower than by G₀W₀ in our tests."], "structure": {"cell": {"a": 14.754, "b": 8.207, "c": 8.745, "beta": 122.63}, "sites": [["P", "2a", 0, 0, 0], ["P", "4i", 0.2356, 0, 0.7182], ["Cl", "2d", 0, 0.5, 0.5], ["Cl", "4i", 0.1629, 0, 0.0626], ["Cl", "4i", 0.2943, 0, 0.5636], ["Cl", "4i", 0.3561, 0, 0.9722], ["Cl", "8j", 0.0425, 0.1855, 0.2019], ["Cl", "8j", 0.1472, 0.1954, 0.6661]], "relaxed_in": "r²SCAN+rVV10", "starting_structure": "a calculated one from the Materials Project"}, "values": {"r²SCAN_gap_without_the_coupling_eV": 2.32, "r²SCAN_gap_with_the_coupling_eV": 2.31, "valence_top_at": "zone-boundary point k = (0.5, 0.5, 0)", "conduction_bottom_at": "Γ", "valence_spin_splitting_meV": 0, "valence_spin_splitting_coefficient_α_eV_Å": 0, "conduction_spin_splitting_meV": 0, "conduction_spin_splitting_coefficient_α_eV_Å": 0}, "ground_state": {"method": "r²SCAN+rVV10", "program": "dft", "energy_above_hull_meV_per_atom": 0, "magnetic_order": "none"}, "notes_on_the_results": {"notes": ["Without the coupling, neither edge is a threefold level that lies clear of the other bands, so no split-off energy is given."]}, "run_times": {"this_property": ["r²SCAN single point (18 atoms, 3×3×3 k-mesh): 10 s on 4 vCPUs (AMD EPYC).", "r²SCAN single point (18 atoms, 100 k-points): 10 s on 16 vCPUs (AMD EPYC).", "r²SCAN single point with band energies, 2 runs (18 atoms, 3×3×3 k-mesh): 8 s (bands at 28 k-points) and 12 s (bands at 74 k-points) on 16 vCPUs (AMD EPYC).", "r²SCAN+SOC single point with band energies (18 atoms, 3×3×3 k-mesh, with a search for the band edges over many further k-points): 16 s on 16 vCPUs (AMD EPYC).", "Together these used 13 vCPU-minutes."]}}